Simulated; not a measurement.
{"formula": "Ag2VO2(AsO4)", "space_group": "P-1", "property": "point defect", "of": {"defect": "V on As's site"}, "method": {"name": "DD-RSH-CAM supercell at one k-point, with the atoms held where r²SCAN left them after a search in PBEsol, and corrected for its size", "program": "VASP 6.6.1, with our DFT code for the band gap and the permittivities, and pydefect 0.10.1 for the correction"}, "notes": ["Charges from +2 to −2 were calculated, in a supercell of 100 atoms whose images lie 9.8 Å apart. There, at one mean-value k-point, away from Γ, VASP relaxed 24 defect structures with PBEsol, and then, with r²SCAN, the best at each charge that the defect held. A relaxation stops, often at its first step in the second functional, once it is predicted to gain under 4 meV more in the first or 8 meV in the second, and that gain is counted. One that runs out of steps may have up to 50 meV left. The size correction (after Kumagai and Oba) uses a static permittivity of 9 to 27 by axis.", "VASP then ran DD-RSH-CAM on four of the defect's structures and on the perfect cell, with the atoms held. Those are the states that were stable in r²SCAN or might become so, with any other spin that lay lowest in PBEsol but that neither of the two could hold, and the hybrid hasn't tested any other charge. The valence-band top is the perfect cell's highest level, moved by r²SCAN's step from its k-point to the true top, and the gap of 4.2 eV is DD-RSH-CAM's by our DFT code. DD-RSH-CAM's share of exact exchange falls from 100% at short range to 21% at long range, which is the inverse of the crystal's electronic permittivity, and is half way between at 0.3 Å. Where a band edge is made of d levels whose shell isn't full, DD-RSH-CAM's gap can be far too wide: by 1 to 3 eV in the monoxides from MnO to NiO (Liu et al., 2020, J. Phys.: Condens. Matter 32, 015502). In our tests it is 0.7 eV too wide in TiO₂, whose shell is empty, and in LiCoO₂, whose cobalt has no moment, it is 6.5 eV where HSE06 gives 4.2.", "An electron that might trap itself beside it wasn't sought. This V has no valence electron left to give once the defect's charge is 0, so at +2 the further holes are on the host's atoms. Only the nearest neighbours are listed, so longer bonds may be left out.", "The remaining notes are on the crystal's structure and ground state.", "r²SCAN puts Cu's and Ag's filled d levels too high, so such a compound's gap is typically 0.8 to 1.5 eV too narrow, and can close."], "caution": "Some of these results are doubtful; see the notes after them.", "structure": {"cell": {"a": 6.424, "b": 6.376, "c": 7.098, "alpha": 92.69, "beta": 115.85, "gamma": 89.47}, "sites": [["Ag", "2i", 0.1098, 0.3851, 0.2106], ["Ag", "2i", 0.3136, 0.5956, 0.6514], ["V", "2i", 0.1196, 0.08, 0.7296], ["As", "2i", 0.3461, 0.8504, 0.1906], ["O", "2i", 0.0022, 0.7952, 0.4999], ["O", "2i", 0.1653, 0.9966, 0.2579], ["O", "2i", 0.2103, 0.2685, 0.9083], ["O", "2i", 0.2259, 0.8114, 0.926], ["O", "2i", 0.3963, 0.6191, 0.3075], ["O", "2i", 0.4075, 0.0053, 0.7201]], "relaxed_in": "r²SCAN", "starting_structure": "a calculated one from the Materials Project"}, "values": {"host_band_gap_eV": 4.23, "stable_charges": null, "transition_levels": [{"charges": "+2/0", "above_valence_band_eV": null, "below_conduction_band_eV": null}]}, "ground_state": {"method": "r²SCAN", "program": "our DFT code", "energy_above_hull_meV_per_atom": 1, "magnetic_order": "none"}, "notes_on_the_results": {"notes": ["The study in r²SCAN has these doubts. A hole traps itself beside it by 0.39 eV, and in the perfect crystal by 0.36 eV, so the defect hardly binds it, and the energy and levels at a charge of +1 aren't counted. The hybrid ran only on its structures, so a level beside a charge of +1 isn't settled here either.", "As the Fermi level rises through the gap, the defect's charge seems to go from +2 to 0. (+2/0) isn't settled, and came out 0.71 eV above the valence-band top and 3.52 eV below the conduction-band bottom. It takes more than one electron at once (negative U), and there the charge +1 lies 0.11 eV higher. No negative state was found to be stable in the gap.", "Counting from the valence-band top, the study from r²SCAN's energies, in HSE06's gap of 2.9 eV, has (+1/0) at 0.39 eV. That puts (+1/0) 2.52 eV below HSE06's conduction-band bottom. That study's energy at a charge of +1 isn't plain r²SCAN's, whose self-interaction tends to spread a carrier. The trapped hole's energy is taken from its orbital, as calculated in the same structure without that carrier. Not all of that study's levels are settled.", "At a charge of 0, it has 4 O at 1.71 to 1.74 Å, where As had 4 O at 1.69 Å. At a charge of +2, it has 5 O at 1.69 to 1.90 Å, where As had 4 O at 1.69 Å, and lies 0.5 Å off the site, and 3 O atoms have moved 0.7 to 1.0 Å off their sites, and two O have formed a bond of 1.46 Å.", "At a charge of +2, DD-RSH-CAM leaves a force of 1.4 eV/Å, net of any in the perfect cell, on an atom, so that state might gain up to some tenths of an eV by relaxing. With self-interaction taken out, the study in r²SCAN traps a hole 0.39 eV from the valence-band top, at a charge of +1. Methods can differ by half an eV or more on such a carrier, even on one structure.", "Where V has a partly filled d or f shell, its levels are less sure, since its structures and spins come from semilocal functionals, and a hybrid too can misplace such a shell. At a charge of +2 a state with two unpaired electrons lay lowest in PBEsol, but had some of its charge in a band. So the one that was kept, with no unpaired electrons, may be an excited state, and that charge more stable than it seems.", "These further numbers aren't settled. Another state at a charge of +2 isn't counted, since a carrier is held only weakly or loosely, and a distortion that wasn't calculated might trap it. If it is counted, then by DD-RSH-CAM's own states, at +2, +1 and 0, the uncounted state at a charge of +2 misses being stable by 0.50 eV. The energy of so spread a hole depends on the cell. At its one k-point, the perfect crystal's highest filled level lies 0.03 eV below the valence-band top, and the hole gains up to 0.34 eV by exchange with itself.", "The remaining notes are on the crystal's structure and ground state.", "The crystal's relaxation moved far from the starting structure."], "on_the_method": {"known_error": "This sort of defect wasn't checked systematically, but donors' levels deeper than 0.1 eV were 0.4 eV from measured ones on average, and anion vacancies' 0.2 eV."}}, "run_times": {"this_property": ["Our DFT code, r²SCAN DFPT permittivity and Born charges with their ground state (20 atoms, 72 k-points, further k-points of its own for the field's response): 48 s on 16 vCPUs (AMD EPYC).", "Our DFT code, RPA@r²SCAN dielectric matrix at one q-point with its ground state (20 atoms, 4 k-points, 1,090 empty bands, 150 eV screening cutoff): 27 s on 16 vCPUs (AMD EPYC).", "Our DFT code, DD-RSH-CAM single point (20 atoms, 36 k-points): 1.7 min on 16 vCPUs (AMD EPYC).", "Our DFT code, DD-RSH-CAM's screened stand-in single point with band energies (20 atoms, 36 k-points, bands at 8 k-points): 4.8 min on 16 vCPUs (AMD EPYC).", "Our DFT code, r²SCAN single point (20 atoms, 36 k-points): 11 s on 4 vCPUs (AMD EPYC).", "Our DFT code, HSE06 single point with band energies (20 atoms, 36 k-points, bands at 8 k-points): 3.4 min on 16 vCPUs (AMD EPYC).", "Our DFT code, r²SCAN single point with band energies (20 atoms, 72 k-points, bands at 4 k-points): 10 s on 16 vCPUs (AMD EPYC).", "Our DFT code, r²SCAN DFPT Γ-point phonons, permittivity and Born charges with their ground state (20 atoms, 72 k-points, further k-points of its own for the field's response): 2.2 min on 16 vCPUs (AMD EPYC).", "Our DFT code, r²SCAN DFPT Γ-point phonons with their ground state (20 atoms, 240 k-points): 4.2 min on 16 vCPUs (AMD EPYC).", "pydefect, finite-size charge corrections, 29 runs: 2 to 5 s each on 4 vCPUs (AMD EPYC), summing to 86 s.", "Its runs, timed or not, include those on the perfect crystal, and the semilocal search for the defect's structures."]}}